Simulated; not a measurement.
{"series": "The intrinsic stacking fault on (1 1 1) in fcc Al(1−x)Ga(x)", "what_changes": "the composition", "about": "These values are gathered from the members' own records, and the series may have further members that aren't given here. A pair of members is compared in the methods that have both. The methods disagree on it if two put it in opposite orders, each by more than any stated margin, and it's otherwise too close to tell if one is within that margin. Signs are counted likewise. A percentage is null where the mean size is within the margin. Agreement between methods doesn't show that they're right.", "quantities": [{"quantity": "the fault's energy, in mJ/m²", "methods_and_checks": ["r²SCAN relaxed a member in the DFT code, with plane waves and PAW, and any other functional is a single point on that structure, scaled to its own volume but for HSE06 and TASK. The changes from the pure host missed their check against six measured alloys, of Cu, Ag, Ni and Ge. All fell, as measured, but five fell too far, and the median error was 91% (19 mJ/m²). In Cu that can take the energy below zero, where the measured ones stay positive. The one semiconductor was GeSi, whose measured change is within its own error. Real alloys needn't be random."], "members": [{"member": "x = 0", "r2SCAN": 160.0, "PBEsol": 127.0, "RPBE": 118.0}, {"member": "x = 0.083", "note": "Its 3 quasirandom cells span 0.2 mJ/m².", "r2SCAN": 149.0, "PBEsol": 116.0, "RPBE": 106.0}], "agreement": {"margin": 3.0, "all methods": {"on_each_member's_sign": {"agree": 2, "disagree": 0}, "on_each_pair's_order": {"agree": 1, "disagree": 0}}, "PBEsol against r2SCAN": {"on_each_member's_sign": {"agree": 2, "disagree": 0}, "on_each_pair's_order": {"agree": 1, "disagree": 0}, "mean_difference": -33.0, "mean_absolute_difference_as_percent_of_the_mean_size": 21.4, "mean_absolute_difference_in_changes_between_members_as_percent_of_their_mean_size": 0.0}, "RPBE against r2SCAN": {"on_each_member's_sign": {"agree": 2, "disagree": 0}, "on_each_pair's_order": {"agree": 1, "disagree": 0}, "mean_difference": -42.5, "mean_absolute_difference_as_percent_of_the_mean_size": 27.5, "mean_absolute_difference_in_changes_between_members_as_percent_of_their_mean_size": 9.1}}}]}